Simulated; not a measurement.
{"formula": "KGaCl4", "space_group": "Pnna", "property": "band gap under pressure", "method": {"name": "r²SCAN+rVV10, from cells of slightly less and more volume with the shape and atoms relaxed, at 0 K", "program": "dft", "known_error": "In our tests of r²SCAN on nine mostly stiff crystals without moments, the gap's dE/d ln V was on average 1.0 eV from the measured one and its dE/dP 7 meV per GPa, though a soft crystal's error per GPa can be many times that."}, "notes": ["The remaining notes are on the crystal's structure and ground state.", "The gap of a halide in r²SCAN+rVV10 is typically 25 to 35% too narrow, by our tests."], "caution": "Some of these results are doubtful; see the notes after them.", "structure": {"cell": {"a": 7.262, "b": 9.621, "c": 9.531}, "sites": [["K", "4d", 0.1804, 0.25, 0.25], ["Ga", "4c", 0.25, 0, 0.6832], ["Cl", "8e", 0.0121, 0.0454, 0.8164], ["Cl", "8e", 0.1663, 0.6768, 0.9459]], "relaxed_in": "r²SCAN+rVV10", "starting_structure": "a measured one from the Crystallography Open Database"}, "values": {"gap_slope_with_pressure_meV_per_GPa": 32.3, "gap_slope_with_log_volume_eV": -0.45, "least_direct_gap_slope_with_log_volume_eV": -0.45, "hydrostatic_bulk_modulus_GPa": 14.0}, "ground_state": {"method": "r²SCAN+rVV10", "program": "dft", "energy_above_hull_meV_per_atom": 0, "band_gap_eV": 5.03, "magnetic_order": "none"}, "notes_on_the_results": {"notes": ["With 2% less and more volume (steps of 0.02 in ln V), and the shape and atoms relaxed, the pressure changes by +0.30 and −0.26 GPa, which is a bulk modulus of 14.0 GPa. Each 1% of volume changes a by 0.14%, b by 0.50% and c by 0.36%.", "The r²SCAN+rVV10 gap changes by +10 meV when squeezed and by −8 meV when stretched, so dE/d ln V is −0.45 eV and dE/dP is 32.3 meV per GPa.", "The gap stays direct, so the least direct gap has nearly the same slope.", "A slope of under 1 eV in the volume is within the method's error, so even its sign is unsure.", "The remaining notes are on the crystal's structure and ground state.", "Its volume ends 5% smaller than in the measured structure from which it began, which is beyond the usual error.", "The crystal's relaxation began in space group P2_1/c with 24 atoms in the primitive cell, and ended within 0.03 Å of the higher symmetry of space group Pnna."]}, "run_times": {"this_property": ["r²SCAN+rVV10 relaxation in a fixed cell, 7 runs (24 atoms, 60 k-points): from 18 s (1 step) to 38 s (6 steps) on 16 vCPUs (AMD EPYC), summing to 3.1 min.", "r²SCAN+rVV10 single point with band energies, 3 runs (24 atoms, 16 k-points, bands at 56 k-points): 19 to 21 s each on 16 vCPUs (AMD EPYC), summing to 60 s.", "Together these used 66 vCPU-minutes."]}}